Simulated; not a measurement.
{"formula": "Ni(N2H4)3(NO3)2", "space_group": "P-3c1", "property": "electric field gradients and quadrupole couplings", "method": {"name": "r²SCAN+rVV10", "program": "our DFT code", "known_error": "In our tests on 74 crystals, none a known magnet or with a U, 83 quadrupole couplings lay typically 10% from the measured ones, but small ones can be far off, and in four salts with nearly degenerate d orbitals Fe's Mössbauer splittings were mostly 1.6 to 3 times too large."}, "notes": ["The gradients are for atoms at rest. Vzz is the tensor's principal value of largest size. A coupling is the size of eQVzz/h, for the isotope's tabulated quadrupole moment Q (Stone, IAEA, INDC(NDS)-0833, 2021). A site's number counts its element's sites in the structure's order.", "The gradient at Ni is less sure than the known error says. In our repeats of gradients over 0.3 × 10²¹ V/m² that passed our other checks, our DFT code's and VASP's sizes differed by over a quarter at 17 of 48 sites of Ni and 12 of 44 of Ir, against 4% of all others.", "The gradients are those of the magnetic state, whose order, uneven filling of the orbitals or slight distortion can give a site a gradient or an asymmetry that the structure's symmetry forbids. Where it makes a site's atoms differ, the largest is given. An NQR line leaves out the hyperfine field of that order, which would split it.", "Our tests had no ²H, and no ¹⁴N in a molecule. Where water or a CH₃, NH₃ or NH₄ group turns, a measured coupling is an average, and can be far smaller.", "The remaining notes are on the crystal's structure and ground state.", "Without a U, the gap in r²SCAN+rVV10 of a compound with moments on an open d shell can be several times too narrow.", "r²SCAN+rVV10 can choose the wrong magnetic order, or give one to a crystal that really has none."], "caution": "Some of these results are doubtful; see the notes after them.", "values": {"sites": {"Ni": {"Vzz_1e21_V_per_m2": 0.5, "asymmetry": 0.0, "isotope": "61Ni", "quadrupole_coupling_size_MHz": 1.94, "highest_NQR_line_MHz": 0.971}, "O": {"Vzz_1e21_V_per_m2": 21.5, "asymmetry": 0.84, "isotope": "17O", "quadrupole_coupling_size_MHz": 13.3, "highest_NQR_line_MHz": 3.61}, "N1": {"Vzz_1e21_V_per_m2": -0.23, "asymmetry": 0.0, "Vzz_axis": "along c", "isotope": "14N", "quadrupole_coupling_size_MHz": 0.116, "highest_NQR_line_MHz": 0.087}, "N2": {"Vzz_1e21_V_per_m2": 8.72, "asymmetry": 0.96, "Vzz_axis": "towards a neighbouring N", "isotope": "14N", "quadrupole_coupling_size_MHz": 4.31, "highest_NQR_line_MHz": 4.27}, "H1": {"Vzz_1e21_V_per_m2": 3.09, "asymmetry": 0.1, "isotope": "2H", "quadrupole_coupling_size_MHz": 0.214, "highest_NQR_line_MHz": 0.165}, "H2": {"Vzz_1e21_V_per_m2": 3.28, "asymmetry": 0.13, "isotope": "2H", "quadrupole_coupling_size_MHz": 0.227, "highest_NQR_line_MHz": 0.177}}}, "structure": {"cell": {"a": 8.02, "c": 7.428}, "sites": [["Ni", "2b", 0, 0, 0], ["O", "12g", 0.1581, 0.5411, 0.1243], ["N", "4d", "1/3", "2/3", 0.1239], ["N", "12g", 0.0461, 0.2367, 0.8378], ["H", "12g", 0.006, 0.3254, 0.8999], ["H", "12g", 0.1346, 0.3238, 0.3111]], "relaxed_in": "r²SCAN+rVV10", "starting_structure": "a measured one from the Crystallography Open Database"}, "ground_state": {"method": "r²SCAN+rVV10", "program": "our DFT code", "energy_above_hull_meV_per_atom": 377, "magnetic_order": "antiferromagnetic"}, "notes_on_the_results": {"notes": ["By Löwdin's projections, N1's p orbital along the axis of Vzz holds 1.16 electrons, and the two across it 0.98 each on average; N2's p orbital along the axis of Vzz holds 1.06 electrons, and the two across it 1.52 each on average. These counts move charge from anions to cations, so they compare only between sites with like neighbours, and to about 0.03 electron. In our tests such counts followed large changes of a gradient, but not always those of about 10%.", "Where the asymmetry is near 1, Vzz's sign and axis say little."]}, "run_times": {"this_property": ["Our DFT code, r²SCAN+rVV10 single point with electric field gradients (54 atoms, 5×5×5 k-mesh, spin-polarised): 37 s on 16 vCPUs (AMD EPYC).", "Our DFT code, r²SCAN+rVV10 single point (54 atoms, 5×5×5 k-mesh, spin-polarised): 52 s on 16 vCPUs (AMD EPYC).", "Together these used 24 vCPU-minutes."]}}